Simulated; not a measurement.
{"formula": "Fe2AsTe3", "space_group": "Pm", "property": "band gap", "method": {"name": "HSE06, without phonons or spin–orbit coupling", "program": "dft", "known_error": "In our tests HSE06 left no gap in two magnets that are measured to have one of about 1 eV or more."}, "notes": ["The calculation keeps the crystal's symmetry, so it could miss a gap that needs orbitals or charges to order, or atoms to pair.", "The remaining notes are on the crystal's structure and ground state.", "r²SCAN can give a metal moments that are too large, or that the real one lacks, and can choose the wrong order."], "values": {"band_gap_eV": 0.0}, "structure": {"cell": {"a": 5.206, "b": 3.783, "c": 6.19, "beta": 90.5}, "sites": [["Fe", "1a", 0, 0, 0], ["Fe", "1b", 0.4781, 0.5, 0.4842], ["As", "1a", 0.2081, 0, 0.3459], ["Te", "1a", 0.7947, 0, 0.6218], ["Te", "1b", 0.2741, 0.5, 0.8567], ["Te", "1b", 0.7192, 0.5, 0.1302]], "relaxed_in": "r²SCAN", "starting_structure": "a calculated one from the Open Quantum Materials Database"}, "ground_state": {"method": "r²SCAN", "program": "dft", "energy_above_hull_meV_per_atom": 67, "band_gap_eV": 0.0, "band_gap_with_spin_orbit_eV": 0.0, "magnetic_order": "ferrimagnetic"}, "notes_on_the_results": {"notes": ["Neither spin has a gap at the Fermi level in HSE06."]}, "run_times": {"this_property": ["HSE06 single point with band energies, 2 runs (6 atoms, 144 k-points, bands at 6 k-points, spin-polarised): 70 to 76 s each on 16 vCPUs (AMD EPYC).", "PBEsol+U single point, 4 runs (6 atoms, 24 k-points, spin-polarised): 6 to 8 s each on 4 vCPUs (AMD EPYC), summing to 28 s.", "PBEsol+U search for the lowest filling of the orbitals (6 atoms, 24 k-points, spin-polarised, light settings): 63 s on 4 vCPUs (AMD EPYC).", "PBEsol+U single point (6 atoms, 24 k-points, spin-polarised): 15 s on 4 vCPUs (AMD EPYC).", "Together these used 46 vCPU-minutes."]}}